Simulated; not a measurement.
{"subject": "Diffusion of one V adatom on Pd(111)", "series": ["Adatoms on Pd(111), in which the adatom changes", "V adatoms on metals' close-packed faces, in which the substrate's metal changes"], "substrate": "The cell has Pd₆₄ and one adatom, in 10.96 × 10.96 Å at 60°, and is 22.1 Å high. It was cut from the fcc crystal (a = 3.875 Å in PBEsol), with close-packed rows along x, and its lowest 32 atoms are held. The clean slab was relaxed in each semilocal method, also from one random shake, which found nothing lower by over 0.02 eV. No other reconstruction was tried, whatever the real face does.", "method": {"PBEsol": "Plane-wave PAW in the DFT code, with a cutoff of 420 eV (the middle of a smooth one), 3 × 3 k-points centred on Γ, Gaussian smearing of 0.15 eV extrapolated to zero, and a dipole correction. Spin is collinear, with a free moment. Each site and saddle is converged to 0.03 eV/Å on DFT's own forces, and each saddle's DFT curvature along its path is negative or nearly zero, unless a doubt says otherwise. Forces had an SCF tolerance of 1e-6 eV an atom, which is looser than the default. Each energy had the default, and the program's search for lower electronic states. In a magnetic slab that search keeps the order of the slab's moments.", "r²SCAN+rVV10": "Converged in the same way at its own lattice constant (+0.4%), with a cutoff of 450 eV. Its points began at PBEsol's, and it had no search of its own for other sites or paths.", "RPBE": "Converged in the same way at its own lattice constant (+2.7%), with a cutoff of 420 eV. Its points began at PBEsol's, and it had no search of its own for other sites or paths.", "search": "The learned potential PET-OMat-S v1.0.0, corrected to this case's 16 PBEsol points, proposed the structures. From 6 unlike places it found 2 sites and traced 1 path between sites, and 4 exchanges with one surface atom, of which DFT followed the lowest if it came within about 0.6 eV of the hops. Every energy here is DFT's, but which sites a saddle joins, and the stability of each point in other directions, rest on that corrected potential. An exchange that DFT didn't follow can still end far below the adatom's lowest site.", "left_out": "The energies have no zero-point or thermal part, and no spin–orbit coupling. The cell is neutral, and the surface has no defects but those named."}, "known_errors": ["Against 87 measured barriers on flat faces, mostly of metals, r²SCAN+rVV10's median error is 26% (0.08 eV), more often too high than too low, which misses our mark of 20%. Between cases that share an adatom or a substrate and differ by over 0.1 eV, it has the right order in 169 of 186 pairs, with a mean error of 47% of the mean difference. The measurements have errors too, and those of different laboratories sometimes differ severalfold. On the 67 that all three have, the median errors are 25% in r²SCAN+rVV10, 26% in PBEsol and 19% in RPBE.", "Against 26 measured adsorption energies of metal atoms, nearly all on metals, r²SCAN+rVV10's median error is 26% (0.53 eV; always guessing the measured median gives 15%), and it binds too strongly in 21. That misses our mark of 10%.", "A harder search from other starts, begun on another potential, was made for 24 random cases of this sort. It changed none of 31 barriers by over 0.03 eV, and 2 more had a value in only one of the searches. Rearranged structures are only met by chance, and it met one over 0.1 eV below the usual search's lowest in 1 of those cases. In one its lowest site was 1.6 eV (20%) higher.", "In 15 random cases on flat metals, two more layers with a finer k-mesh and more vacuum changed barriers by a mean of 0.01 eV (2% of their mean size) and at most 0.03 eV, and adsorption energies by a mean of 0.04 eV (1% or less of their mean size) and at most 0.14 eV. In 1 case the larger cell gave no barrier. In one more the two cells' lowest sites were unlike structures, 2.8 eV apart.", "In 11 random cases on flat metals, a wider cell changed barriers by a mean of 0.01 eV (3% of their mean size) and at most 0.07 eV, and adsorption energies by a mean of 0.04 eV (1% of their mean size) and at most 0.11 eV. In one more the two cells' lowest sites were unlike structures, 1.1 eV apart."], "meanings": "An adsorption energy is from the clean slab and the free atom, and is negative where the atom binds. A barrier for hopping is the highest saddle on the lowest route that was found from the adatom's lowest site to a copy of it, less that site's energy. A structure counts as rearranged, and not as a site, if an atom of the slab has left its place, or if the adatom lies over 2 Å below where it would touch the slab from above (by covalent radii).", "doubts": ["Some of these results are doubtful; see the notes after them."], "energies_eV": {"barrier for hopping, in the easiest direction": {"PBEsol": 0.202, "r²SCAN+rVV10": 0.123, "RPBE": 0.146}, "adsorption energy": {"PBEsol": -5.389, "r²SCAN+rVV10": -4.432, "RPBE": -4.203}}, "agreement_between_methods": ["The barrier for hopping spans 0.079 eV among these 3 methods, or 50% of their mean size.", "The adsorption energy spans 1.186 eV among these 3 methods, or 25% of their mean size.", "They agree on the sign of each energy that more than one of them gives."], "rates_per_second": {"about": "At 25, 100, 250 and 400 °C, for crossing one copy of that saddle from the site that its barrier counts from, by transition-state theory with no tunnelling or recrossing. Every method takes PBEsol's prefactors, which treat the adatom alone, on a held slab, as a quantum harmonic oscillator. The prefactors haven't been checked against measurements, and an error of 0.1 eV in a barrier changes a rate 49-fold at 25 °C and 5.6-fold at 400 °C.", "hopping, in the easiest direction": {"prefactor": "5.2e12, 5.1e12, 5.1e12, 5.1e12 (from vibrations of 6.2, 6.3 and 8.1 THz at the site, and 7.6 and 8.1 THz across the saddle)", "note": "The barrier is under 3 kT from 250 °C in r²SCAN+rVV10, and from 400 °C in RPBE. The motion is then no longer by separate hops, and the rate is only a scale.", "PBEsol": "2.0e9, 9.6e9, 5.8e10, 1.6e11", "r²SCAN+rVV10": "4.3e10, 1.1e11, 3.3e11, 6.1e11", "RPBE": "1.8e10, 5.5e10, 2.0e11, 4.1e11", "fastest_over_slowest": "22, 12, 5.8, 3.9"}}, "routes_in_PBEsol": {"barrier for hopping, in the easiest direction": "Routes of this height span the whole plane. On the corrected potential one of them has 2 moves, of 1.6 and 1.6 Å, and advances by (-1.4, 2.4) Å."}, "sites_and_saddles_in_PBEsol": {"lowest site": {"place": "an hcp hollow (above an atom of the second layer)", "nearest_neighbours_A": "3 Pd at 2.19", "height_over_the_clean_slab's_outermost_atom_A": 1.35, "most_displaced_atom_of_the_slab": "Pd, by 0.17 Å", "adatom's_Bader_charge_e": 1.04, "adatom's_Hirshfeld_moment_muB": 0.0, "change_in_the_work_function_eV": -0.72, "atoms_around_the_adatom_A": "V 0.00 0.00 0.00; Pd 1.51 0.88 -1.32; Pd 0.00 -1.75 -1.32; Pd -1.52 0.88 -1.32; Pd 2.74 -1.58 -1.32; Pd 0.00 3.16 -1.32; Pd -2.74 -1.58 -1.32; Pd 0.00 0.00 -3.51"}, "saddle of the hop": {"energy_over_the_lowest_site_eV": 0.202, "place": "a bridge", "nearest_neighbours_A": "2 Pd at 2.16, 1 Pd at 2.48", "height_over_the_clean_slab's_outermost_atom_A": 1.36, "most_displaced_atom_of_the_slab": "Pd, by 0.26 Å", "adatom's_Bader_charge_e": 1.04, "adatom's_Hirshfeld_moment_muB": 0.0, "change_in_the_work_function_eV": -0.69, "adatom's_rough_share_of_the_motion_along_the_path": 0.88, "atoms_around_the_adatom_A": "V 0.00 0.00 0.00; Pd -1.63 -0.07 -1.41; Pd 1.63 -0.07 -1.41; Pd 0.00 2.19 -1.17; Pd 0.00 -2.32 -1.18; Pd 0.00 -0.85 -3.53; Pd -2.79 2.33 -1.34; Pd 2.79 2.33 -1.34; Pd -2.78 -2.48 -1.35; Pd 2.78 -2.48 -1.35; Pd 1.37 1.51 -3.59; Pd -1.37 1.51 -3.59"}, "other site 1": {"energy_over_the_lowest_site_eV": 0.021, "place": "an fcc hollow (above no atom of the second layer)", "nearest_neighbours_A": "3 Pd at 2.19", "height_over_the_clean_slab's_outermost_atom_A": 1.35, "most_displaced_atom_of_the_slab": "Pd, by 0.18 Å", "adatom's_Bader_charge_e": 1.04, "adatom's_Hirshfeld_moment_muB": 0.0, "change_in_the_work_function_eV": -0.69, "atoms_around_the_adatom_A": "V 0.00 0.00 0.00; Pd 0.00 1.76 -1.30; Pd 1.52 -0.88 -1.30; Pd -1.52 -0.88 -1.30; Pd 2.74 1.58 -1.32; Pd 0.00 -3.16 -1.32; Pd -2.74 1.58 -1.32; Pd 1.36 0.79 -3.54; Pd -1.36 0.79 -3.54; Pd 0.00 -1.57 -3.54"}}, "clean_surface": {"work_function_eV": {"PBEsol": 5.4, "r²SCAN+rVV10": 5.29, "RPBE": 5.04}, "top_layer's_d_band_centre_from_the_Fermi_level_eV": {"PBEsol": {"Pd": -1.79}}, "largest_Hirshfeld_moment_of_an_atom_muB": {"PBEsol": 0.0, "r²SCAN+rVV10": 0.5, "RPBE": 0.41}}, "free_atom": {"moment_muB": {"PBEsol": 5.0, "r²SCAN+rVV10": 5.0, "RPBE": 5.0}, "has_fractional_occupations_in": ["PBEsol"], "note": "Each is that method's lowest state, while the real atom has 3 unpaired electrons (by ASE's table)."}, "notes_on_the_results": {"doubts": ["The methods give the adatom unlike spins at its lowest site, with 0.0 μB in PBEsol, 2.2 μB in r²SCAN+rVV10 and 1.4 μB in RPBE.", "The clean slab is magnetic in r²SCAN+rVV10 (up to 0.50 μB on an atom) and RPBE (up to 0.41 μB on an atom), but not in PBEsol. That magnetism may be an error of the functional, which its values then carry."]}, "run_times": ["r²SCAN+rVV10 relaxation of a bulk metal in the DFT code (1 atoms): 9 s on 8 vCPUs (AMD EPYC).", "r²SCAN+rVV10 relaxation of a clean slab (64 atoms): 696 s on 16 vCPUs (AMD EPYC).", "PBEsol relaxation of a bulk metal in the DFT code (1 atoms): 7 s on 8 vCPUs (AMD EPYC).", "PBEsol relaxation of a clean slab, 2 runs (64 atoms): 76 to 222 s each on 16 vCPUs (AMD EPYC).", "search for sites and paths on the learned potential PET-OMat-S v1.0.0 (65 atoms): 130 s on 8 vCPUs (AMD EPYC).", "PBEsol single points that steer the search in the DFT code, 4 runs (65 atoms): 18 to 34 s each on one H100.", "search for sites and paths on the learned potential PET-OMat-S v1.0.0, corrected to the DFT points so far, 3 runs (65 atoms): 74 to 203 s each on 8 vCPUs (AMD EPYC, Intel Xeon).", "PBEsol points that settle a minimum, and its search for lower states, in the DFT code, 2 runs (65 atoms): 37 to 42 s each on one H100.", "PBEsol points that settle a saddle, and its search for lower states, in the DFT code (65 atoms): 120 s on one H100.", "PBEsol single point of a clean slab, with the search for lower states, in the DFT code (64 atoms): 229 s on 16 vCPUs (AMD EPYC).", "PBEsol states of a free atom in the DFT code (1 atoms): 22 s on 8 vCPUs (AMD EPYC).", "PBEsol single points for the adatom's vibrations in the DFT code, 2 runs (65 atoms): 21 to 24 s each on one H100.", "r²SCAN+rVV10 single point of a clean slab, with the search for lower states, in the DFT code (64 atoms): 250 s on 16 vCPUs (AMD EPYC).", "r²SCAN+rVV10 states of a free atom in the DFT code (1 atoms): 68 s on 8 vCPUs (AMD EPYC).", "r²SCAN+rVV10 points that settle a minimum, and its search for lower states, in the DFT code, 2 runs (65 atoms): 47 to 71 s each on one H100.", "r²SCAN+rVV10 points that settle a saddle, and its search for lower states, in the DFT code (65 atoms): 83 s on one H100.", "RPBE relaxation of a bulk metal in the DFT code (1 atoms): 12 s on 8 vCPUs (AMD EPYC).", "RPBE relaxation of a clean slab, 2 runs (64 atoms): 30 to 203 s each on 16 vCPUs (AMD EPYC).", "RPBE single point of a clean slab, with the search for lower states, in the DFT code (64 atoms): 193 s on 16 vCPUs (AMD EPYC).", "RPBE states of a free atom in the DFT code (1 atoms): 31 s on 8 vCPUs (AMD EPYC).", "RPBE points that settle a minimum, and its search for lower states, in the DFT code, 2 runs (65 atoms): 39 to 45 s each on one H100.", "RPBE points that settle a saddle, and its search for lower states, in the DFT code (65 atoms): 44 s on one H100."]}